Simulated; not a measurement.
{"formula": "Bi2GeS4", "space_group": "R-3m", "property": "refractive index and optical absorption", "method": {"name": "r²SCAN+rVV10 by independent particles, moved to HSE06's gap, without excitons, local fields, phonons or spin–orbit coupling", "program": "dft", "known_error": "In our tests on 54 crystals with direct gaps over 1.2 eV, it missed the refractive index measured below the gap by 3% on average, while Abbe numbers were about a quarter too high, and absorption near the edge was often only half the measured."}, "notes": ["Local fields would lower the index and the absorption most for light polarised perpendicular to its layers. In our tests on four layered semiconductors, that index less the one within the layers was 0.2 to 0.6 too high, so a large birefringence may be half the real one, and a small one many times too small or of the wrong sign. If p, d or f levels of Bi form a band edge, spin–orbit coupling mixes them, which can brighten a weak or forbidden transition, though not one that parity forbids.", "The onsets share the error of HSE06's gap. In our tests on 56 compounds of Tl, Pb or Bi, HSE06 without spin–orbit coupling missed the measured gap by 0.5 eV on average, and was usually too wide.", "Coordinates of k are in the reciprocal axes of the conventional cell.", "The remaining notes are on the crystal's structure and ground state.", "The ground state's two gaps alone don't show whether spin–orbit coupling has inverted the bands.", "Without spin–orbit coupling, the gap in r²SCAN+rVV10 of a compound of Pb, Bi or Po can be far wider than the real one, as it is in PbTe and Bi₂Te₃.", "With spin–orbit coupling a gap in r²SCAN+rVV10 is usually too narrow, unless the bands are inverted, so it needn't be nearer the real one than the gap without."], "caution": "Some of these results are doubtful; see the notes after them.", "values": {"refractive_index_at_long_wavelengths": 3.87, "electronic_permittivity": 15.0, "refractive_index_at_589_nm": 5.16, "refractive_index_at_589_nm_by_polarisation": {"across c": 5.42, "along c": 4.6}, "birefringence_at_long_wavelengths": 0.219, "birefringence_at_589_nm": 0.818, "abbe_number": null, "onset_of_direct_absorption_at_1_per_μm_eV": 1.67, "onset_above_band_gap_eV": 0.44, "onset_of_direct_absorption_at_10_per_μm_eV": 2.04, "direct_absorption_at_589_nm_per_μm": 18, "efficiency_of_an_ideal_solar_cell_0.5_μm_thick_by_direct_absorption_percent": 23.4}, "structure": {"cell": {"a": 3.959, "c": 37.549}, "sites": [["Bi", "6c", 0, 0, 0.4238], ["Ge", "3a", 0, 0, 0], ["S", "6c", 0, 0, 0.1294], ["S", "6c", 0, 0, 0.2936]], "relaxed_in": "r²SCAN+rVV10", "starting_structure": "a calculated one, made by putting other elements into a structure from the Materials Project or the Crystallography Open Database and relaxing it with the learned potential PET-OMat"}, "ground_state": {"method": "r²SCAN+rVV10", "program": "dft", "energy_above_hull_meV_per_atom": 68, "magnetic_order": "none"}, "notes_on_the_results": {"notes": ["Every transition is moved up by 0.27 eV, which makes the least direct gap 1.23 eV, as in HSE06. That is also its band gap.", "The transition across r²SCAN+rVV10's least direct gap, at the zone-boundary point k = (0, 0, 1.5), is weak: its Kane energy 2|p|²/m is 0.30 eV, as a mean over polarisations (0.00 across c and 0.89 along c). The first transition at that point whose mean Kane energy is 1 eV or more lies 1.01 eV higher.", "Direct absorption that is under 1 per μm, but can still matter in a thick piece, begins at the least direct gap of 1.23 eV.", "The polarisations' onsets lie close together: their spread, from where one reaches 1 per μm to where all do, is 0.03 eV.", "Up to 8 eV, the mean ε₂, smoothed, has a peak of 33 at 3.3 eV.", "Light of 589 nm lies above the direct gap, so the index there is the real part of a complex one, which we haven't tested and which can change fast with the wavelength. The mean index rises by 0.2863 from 656 to 486 nm, for an Abbe number of 14.5, which doesn't count, since the crystal absorbs at or near those wavelengths.", "Sunlight (AM1.5G) offers 38.8 mA/cm² above the band gap of 1.22 eV, of which a film 500 nm thick on a mirror, with no reflection at its front, absorbs 27.6. With only the radiative loss of a perfect absorber with that gap, a film's efficiency would be 23.4%.", "Spin–orbit coupling, which is left out, narrows the least direct gap by 0.46 eV, and may move the onsets by as much. A solar cell's efficiency could be far from this one.", "The remaining notes are on the crystal's structure and ground state.", "Another structure of this formula, one built by analogy with a form of PbBi₂S₄, in space group Pnma, lies 9 meV per atom below the crystal."]}, "run_times": {"this_property": ["HSE06 single point with band energies (7 atoms, 100 k-points, bands at 3 k-points): 34 s on 16 vCPUs (AMD EPYC).", "r²SCAN+rVV10 single point with independent-particle optics, 2 runs (7 atoms, 98 k-points): 11 s (1 k-point for the optics, 11 empty bands) and 1.9 min (32 empty bands) on 4 vCPUs (AMD EPYC).", "Together these used 18 vCPU-minutes."]}}